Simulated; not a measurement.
{"material": "amorphous SiO₂/largely crystalline HfO₂ with an oxide layer of 75% Mo and 25% Pb", "family": "dipole layers between amorphous silica and largely crystalline hafnia", "design": {"dopant": "Mo", "codopant": "Pb", "share": 25}, "added_cations_1e14_per_cm2": {"Mo": 5.44, "Pb": 1.81}, "method": "Learned potentials made this structure. NEP89 quenched the two films, and PET-MAD relaxed them, and then, with every mass set to 25 u, melted the middle of the stack at 5000 K, held it at 3200 K for 4.5 ps, cooled it to 1400 K in 9 ps and then to 100 K, and relaxed it. r²SCAN at 500 eV (PAW, Γ point, dipole correction) then relaxed it for up to 12 steps, towards 0.12 eV/Å. Atoms tagged 0 stayed where the potentials put them, and those tagged 2 moved as one body. The undoped stacks' and crystalline oxides' values were calculated beforehand in the DFT code, with the same PAW files. A threshold shift is the vacuum step of a blank, which is the same stack with a layer of HfO₂, less this stack's.", "check_against_measurements": "This method missed its check: for six elements, differences between mean shifts were 0.32 V off, where 0.25 was allowed and predicting no change gives 0.44. That supports a large change's direction, and not its size. The other quantities are unchecked. No measured shift was compared for Mo. No measured shift was compared for Pb.", "limits": "There is no silicon channel, gate metal or fixed charge, and the layer was put at the interface by hand. The potentials have no explicit long-range electrostatics. PET-MAD's energies favour large dipoles more than r²SCAN's do, so it probably exaggerates differences between layers. The slab's free faces can set its gap. The melt's height is fixed by an assumed volume for each oxide, which the added thickness mostly repeats.", "note": "This is one small glass. Its step scatters from glass to glass by 0.6 to 1.2 V, depending on the layer, so only the mean of many is a prediction. A state's shares are as the DFT code divides it among the atoms, and another division would give other shares.", "zero_of_the_shifts": "The blank only adds HfO₂ to HfO₂, which should shift nothing, yet its vacuum step lies 0.26 ± 0.05 V from that of the stack with no layer, for an unknown cause. So the zero of these shifts is unsure by about that much, and those from the blank were mostly more negative than the measured ones.", "threshold_shift_of_all_cells_V": {"mean": -0.467, "standard_error": 0.072, "cells": 124, "mean_from_the_stack_with_no_layer": -0.209}, "r2SCAN": {"vacuum_step_hafnia_less_silica_eV": -0.736, "slab_gap_eV": 2.64, "highest_filled_state_shares": {"O": 0.95, "Si": 0.0, "Hf": 0.05, "Mo": 0.0, "Pb": 0.0}, "lowest_empty_state_shares": {"O": 0.37, "Si": 0.0, "Hf": 0.03, "Mo": 0.6, "Pb": 0.0}, "threshold_shift_V": -0.494, "largest_force_left_eV_per_angstrom": 0.617, "dopants": {"Mo": {"effective_coordination_number": 3.81, "oxygen_bond_angstrom": 1.791, "share_of_its_oxygens_on_Si": 0.13, "share_of_its_oxygens_on_Hf": 0.39}, "Pb": {"effective_coordination_number": 2.83, "oxygen_bond_angstrom": 2.324, "share_of_its_oxygens_on_Si": 0.67, "share_of_its_oxygens_on_Hf": 0.0}}, "Si_O_Si_bridges": 45, "oxygens_on_one_Si": 6, "O_O_bonds": 0}, "structure_from_the_learned_potentials": {"cell_angstrom": [10.5, 10.5, 31.0], "elements": "O Si O O Si Si O O O O O Si O Si O Si O O Si O O O O Si Si O Si O Si O Si O O O Si Si O O Si O O O Si O Si O Si Si Si O O O Si Si O O O Si O O O O O O O Si O O O O O O O O O Hf Hf O O O O O O O O Hf O O O O O O O Hf O O O O O O Hf Hf O O O O Hf O Hf Hf O O O Hf Hf O O O O Hf O O O Hf O Hf O O O Hf Hf Hf O Hf O Hf O Hf Hf Hf Hf O O Hf Mo O O Mo O Mo Pb O O O O O Pb O Mo O O O O O O O Mo O Mo O O O", "tags": "1000001100100110001011011011110010101011100100010011000011100010000010102122111222221221122212122111122111111221111212211121222222222211112211111111111111111111111111111111", "positions_angstrom": [[8.675, 8.966, 9.866], [5.124, 1.172, 6.457], [5.323, 3.706, 8.795], [8.865, 1.651, 6.16], [7.66, 2.62, 6.678], [10.136, 1.412, 7.13], [9.667, 1.351, 10.627], [3.523, 0.656, 10.645], [8.237, 4.099, 6.426], [4.528, 6.225, 8.801], [10.117, 8.746, 12.065], [8.641, 9.618, 8.286], [7.549, 8.554, 5.435], [3.102, 1.364, 12.085], [2.736, 2.989, 12.138], [0.167, 6.698, 8.821], [8.772, 8.165, 7.584], [3.753, 8.69, 9.262], [2.901, 10.04, 9.637], [9.89, 0.076, 8.008], [0.802, 4.839, 11.715], [4.616, 1.513, 12.79], [0.75, 8.021, 8.024], [8.886, 7.959, 11.212], [0.995, 8.341, 11.287], [2.434, 0.303, 8.32], [6.179, 8.633, 11.539], [7.599, 8.249, 12.147], [1.979, 3.903, 11.014], [3.213, 4.56, 10.194], [5.025, 7.752, 8.845], [9.002, 6.321, 5.616], [6.108, 1.99, 10.551], [10.246, 2.674, 8.158], [9.623, 4.829, 11.585], [6.013, 2.256, 8.992], [6.367, 4.276, 13.517], [3.163, 4.462, 7.397], [10.167, 2.613, 9.795], [8.143, 2.941, 15.095], [6.083, 10.213, 11.678], [3.552, 1.296, 6.076], [1.809, 5.321, 7.095], [0.655, 3.608, 16.892], [9.44, 5.14, 6.644], [1.423, 5.681, 8.648], [2.34, 0.419, 6.711], [7.644, 3.345, 13.548], [8.935, 7.883, 5.976], [7.305, 10.165, 7.562], [1.58, 9.502, 10.4], [7.717, 6.698, 19.899], [4.047, 4.688, 8.789], [1.264, 8.144, 6.475], [5.156, 1.198, 8.094], [0.493, 4.634, 6.375], [6.087, 8.033, 10.033], [6.038, 1.281, 11.994], [8.907, 6.294, 11.442], [9.471, 5.82, 8.122], [0.996, 1.225, 6.305], [10.416, 8.448, 5.572], [8.977, 3.996, 12.839], [2.024, 6.709, 6.229], [6.22, 2.295, 5.966], [6.49, 9.203, 6.514], [7.465, 2.416, 8.283], [5.609, 8.139, 7.369], [0.237, 7.246, 10.323], [2.268, 9.375, 6.188], [1.26, 2.82, 10.09], [5.518, 10.246, 5.779], [4.473, 5.006, 25.515], [3.056, 4.991, 21.522], [6.958, 10.255, 23.748], [8.433, 3.256, 25.134], [9.298, 6.736, 21.4], [5.544, 10.312, 20.012], [5.063, 7.342, 19.67], [1.708, 3.252, 23.749], [4.476, 8.504, 25.512], [6.955, 3.256, 23.752], [9.68, 3.264, 23.547], [4.476, 1.505, 25.512], [4.08, 7.21, 16.928], [5.843, 5.006, 24.042], [4.433, 10.257, 23.555], [8.29, 1.443, 21.707], [8.081, 3.139, 19.923], [1.708, 6.752, 23.751], [2.033, 1.5, 25.562], [9.728, 1.507, 25.501], [8.314, 4.947, 21.598], [0.594, 5.003, 24.034], [8.066, 10.276, 19.757], [7.287, 8.506, 25.563], [2.033, 5.0, 25.564], [0.319, 1.487, 21.894], [5.578, 8.458, 21.885], [0.98, 10.333, 15.784], [1.608, 1.441, 20.292], [0.598, 8.501, 24.031], [4.429, 6.758, 23.556], [5.597, 5.091, 21.668], [0.254, 10.27, 19.912], [7.655, 10.328, 15.717], [6.85, 1.459, 20.233], [0.249, 6.71, 19.99], [6.788, 8.575, 20.079], [0.598, 1.502, 24.031], [7.288, 1.504, 25.562], [5.389, 5.22, 18.382], [5.588, 1.527, 21.922], [9.4, 10.232, 21.413], [4.223, 3.239, 21.367], [2.033, 8.503, 25.562], [0.368, 3.307, 19.962], [6.957, 6.755, 23.752], [1.71, 10.253, 23.746], [1.491, 5.039, 20.242], [4.984, 7.93, 12.397], [8.265, 8.52, 21.566], [9.726, 5.008, 25.508], [9.452, 3.216, 21.433], [9.728, 8.504, 25.503], [8.434, 6.754, 25.135], [4.428, 3.261, 23.557], [9.681, 6.756, 23.546], [7.286, 5.005, 25.565], [3.178, 3.251, 25.141], [8.434, 10.254, 25.132], [5.845, 1.505, 24.04], [9.684, 10.256, 23.546], [3.18, 10.251, 25.138], [0.286, 8.535, 21.877], [6.919, 4.793, 20.019], [3.075, 1.573, 21.713], [4.165, 6.847, 21.476], [3.18, 6.751, 25.141], [5.846, 8.506, 24.04], [4.183, 10.256, 21.466], [9.536, 0.907, 17.588], [0.323, 4.993, 21.924], [1.532, 8.556, 20.228], [4.024, 6.309, 18.338], [2.045, 7.652, 12.281], [1.921, 0.564, 12.763], [0.55, 10.236, 17.409], [1.535, 8.9, 18.112], [3.497, 7.734, 13.463], [10.156, 0.746, 12.731], [3.573, 6.234, 14.287], [5.691, 3.316, 16.227], [9.526, 8.986, 17.337], [2.998, 8.467, 21.741], [6.866, 8.92, 17.98], [4.318, 3.826, 14.256], [7.721, 4.283, 17.706], [2.092, 3.144, 17.643], [9.361, 3.971, 10.242], [2.743, 10.24, 20.053], [1.602, 1.338, 18.134], [2.53, 5.053, 18.155], [5.58, 3.104, 19.912], [3.385, 8.956, 14.591], [7.267, 1.868, 12.875], [7.268, 2.932, 16.751], [2.798, 3.096, 19.663], [8.056, 10.11, 17.351], [7.048, 1.458, 17.866], [3.205, 2.828, 16.396], [2.743, 6.828, 19.811]]}, "structure_after_r2SCAN": {"cell_angstrom": [10.5, 10.5, 31.0], "elements": "O Si O O Si Si O O O O O Si O Si O Si O O Si O O O O Si Si O Si O Si O Si O O O Si Si O O Si O O O Si O Si O Si Si Si O O O Si Si O O O Si O O O O O O O Si O O O O O O O O O Hf Hf O O O O O O O O Hf O O O O O O O Hf O O O O O O Hf Hf O O O O Hf O Hf Hf O O O Hf Hf O O O O Hf O O O Hf O Hf O O O Hf Hf Hf O Hf O Hf O Hf Hf Hf Hf O O Hf Mo O O Mo O Mo Pb O O O O O Pb O Mo O O O O O O O Mo O Mo O O O", "tags": "1000001100100110001011011011110010101011100100010011000011100010000010102122111222221221122212122111122111111221111212211121222222222211112211111111111111111111111111111111", "positions_angstrom": [[8.669, 8.946, 9.868], [5.124, 1.172, 6.457], [5.323, 3.706, 8.795], [8.865, 1.651, 6.16], [7.66, 2.62, 6.678], [10.136, 1.412, 7.13], [9.665, 1.361, 10.604], [3.566, 0.628, 10.63], [8.237, 4.099, 6.426], [4.528, 6.225, 8.801], [10.108, 8.749, 12.062], [8.641, 9.618, 8.286], [7.549, 8.554, 5.435], [3.19, 1.33, 12.083], [2.815, 2.948, 12.118], [0.167, 6.698, 8.821], [8.772, 8.165, 7.584], [3.753, 8.69, 9.262], [2.897, 10.03, 9.639], [9.89, 0.076, 8.008], [0.85, 4.804, 11.735], [4.708, 1.426, 12.774], [0.75, 8.021, 8.024], [8.861, 7.97, 11.235], [0.993, 8.321, 11.304], [2.434, 0.303, 8.32], [6.196, 8.715, 11.51], [7.555, 8.2, 12.162], [2.019, 3.867, 11.027], [3.217, 4.556, 10.187], [5.025, 7.752, 8.845], [9.002, 6.321, 5.616], [6.106, 2.095, 10.563], [10.246, 2.674, 8.158], [9.673, 4.845, 11.581], [6.013, 2.256, 8.992], [6.355, 4.252, 13.419], [3.163, 4.462, 7.397], [10.188, 2.625, 9.794], [8.179, 3.05, 15.057], [6.334, 10.294, 11.483], [3.552, 1.296, 6.076], [1.809, 5.321, 7.095], [0.274, 4.042, 16.678], [9.44, 5.14, 6.644], [1.423, 5.681, 8.648], [2.34, 0.419, 6.711], [7.672, 3.374, 13.528], [8.935, 7.883, 5.976], [7.305, 10.165, 7.562], [1.59, 9.492, 10.43], [6.975, 7.16, 20.001], [4.047, 4.688, 8.789], [1.264, 8.144, 6.475], [5.156, 1.198, 8.094], [0.493, 4.634, 6.375], [6.068, 8.014, 10.051], [6.132, 1.307, 11.964], [8.951, 6.31, 11.438], [9.471, 5.82, 8.122], [0.996, 1.225, 6.305], [10.416, 8.448, 5.572], [9.004, 4.024, 12.813], [2.024, 6.709, 6.229], [6.22, 2.295, 5.966], [6.49, 9.203, 6.514], [7.465, 2.416, 8.283], [5.609, 8.139, 7.369], [0.302, 7.22, 10.322], [2.268, 9.375, 6.188], [1.282, 2.796, 10.102], [5.518, 10.246, 5.779], [3.634, 5.474, 25.583], [2.218, 5.449, 21.529], [6.119, 10.723, 23.815], [7.594, 3.723, 25.202], [8.517, 7.203, 21.473], [4.736, 10.752, 20.104], [4.364, 7.601, 19.841], [0.869, 3.72, 23.816], [3.636, 8.972, 25.579], [6.116, 3.724, 23.82], [8.841, 3.732, 23.615], [3.637, 1.973, 25.58], [3.353, 7.657, 17.052], [5.004, 5.474, 24.11], [3.594, 10.725, 23.622], [7.46, 1.932, 21.708], [7.217, 3.7, 19.97], [0.869, 7.22, 23.818], [1.194, 1.968, 25.63], [8.889, 1.975, 25.568], [7.488, 5.43, 21.739], [-0.245, 5.47, 24.101], [7.247, 10.672, 19.854], [6.448, 8.974, 25.631], [1.194, 5.468, 25.631], [-0.524, 1.958, 21.948], [4.727, 8.913, 21.965], [0.106, 10.824, 15.819], [0.762, 1.906, 20.339], [-0.242, 8.969, 24.099], [3.59, 7.225, 23.624], [4.752, 5.54, 21.836], [-0.581, 10.761, 19.943], [6.707, 10.774, 15.904], [6.009, 1.951, 20.259], [-0.53, 7.188, 20.025], [5.981, 9.004, 20.246], [-0.241, 1.969, 24.098], [6.449, 1.972, 25.63], [4.792, 5.663, 18.36], [4.734, 1.987, 21.98], [8.578, 10.701, 21.481], [3.371, 3.673, 21.468], [1.194, 8.971, 25.63], [-0.458, 3.782, 20.008], [6.118, 7.223, 23.82], [0.871, 10.72, 23.813], [0.668, 5.513, 20.25], [4.912, 8.334, 12.421], [7.448, 8.975, 21.71], [8.887, 5.475, 25.576], [8.617, 3.704, 21.482], [8.889, 8.972, 25.571], [7.595, 7.221, 25.203], [3.589, 3.728, 23.625], [8.842, 7.224, 23.614], [6.447, 5.473, 25.633], [2.34, 3.719, 25.209], [7.595, 10.721, 25.2], [5.006, 1.972, 24.108], [8.845, 10.724, 23.614], [2.341, 10.719, 25.206], [-0.526, 9.014, 21.904], [6.048, 5.321, 20.224], [2.206, 2.022, 21.792], [3.297, 7.3, 21.566], [2.341, 7.219, 25.209], [5.007, 8.973, 24.108], [3.35, 10.732, 21.53], [8.653, 1.54, 17.471], [-0.488, 5.479, 21.954], [0.723, 9.027, 20.239], [3.352, 6.68, 18.406], [2.029, 7.64, 12.332], [2.03, 0.523, 12.796], [-0.295, 10.754, 17.451], [0.698, 9.43, 18.117], [3.487, 7.861, 13.486], [10.253, 0.845, 12.716], [3.844, 6.385, 14.289], [5.731, 3.317, 16.064], [8.67, 9.588, 17.515], [2.154, 8.934, 21.772], [5.97, 9.248, 18.113], [4.384, 3.879, 14.327], [7.695, 4.438, 17.468], [1.549, 3.528, 17.665], [9.414, 4.003, 10.228], [1.929, 10.716, 20.087], [0.776, 1.798, 18.155], [1.884, 5.453, 18.22], [4.73, 3.612, 20.025], [3.192, 9.02, 14.643], [7.354, 1.877, 12.858], [7.302, 2.989, 16.734], [2.002, 3.498, 19.711], [7.058, 10.539, 17.553], [6.283, 1.791, 18.061], [2.867, 3.184, 16.641], [1.984, 7.309, 19.801]]}, "run_times": ["melt and quench of 2 cells with the learned potential PET-MAD, 64 runs (172 atoms): 2,298 to 9,386 s each on 4 vCPUs (AMD EPYC, Intel Xeon).", "r²SCAN relaxation, 128 runs (172 atoms): 112 to 1,208 s each on 16 vCPUs (AMD EPYC, Intel Xeon).", "HSE06 single point, 4 runs (172 atoms): 526 to 946 s each on 16 vCPUs (AMD EPYC, Intel Xeon)."]}